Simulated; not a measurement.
{"formula": "YZrF7", "space_group": "P2_1", "property": "relaxed structure and formation energy", "method": {"name": "r²SCAN", "program": "dft", "known_error": "On oxides and halides in our tests, it missed measured formation enthalpies by 0.07 eV per atom and volumes by 1% on average. Its competing phases and elements may have used one too. Put on one zero, their energies agreed within 0.13 meV per atom in nine of ten, but about one magnetic run in fifty ended in another state."}, "notes": ["A learned potential took the relaxation's first steps, and DFT finished it. No distortion of lower symmetry was looked for, except any that an order of spins or orbitals brings, so the crystal may be unstable against one.", "The hull is built from a list of measured and predicted phases of these elements, in the same method. Most of those were relaxed by a learned potential and then loosely by DFT, which in a few left the potential's cell as it was.", "In our tests the cohesive energies of 22 transition metals missed by 0.4 eV per atom on average, and a compound carries its elements' errors in proportion.", "A label such as F1 counts that element's sites, in the structure's order.", "The formation energy is relative to hcp Y (ferromagnetic in r²SCAN, unlike the real metal; the moments lower that metal by about 40 meV per Y atom), ω-Zr (lower in r²SCAN than its usual form) and F₂ molecules.", "The relaxed crystal is itself among the listed phases, one from the Materials Project.", "The gap of a halide in r²SCAN is typically 25 to 35% too narrow, by our tests."], "structure": {"cell": {"a": 6.038, "b": 5.767, "c": 8.218, "beta": 103.09}, "sites": [["Y", "2a", 0.1521, 0, 0.1869], ["Zr", "2a", 0.316, 0.9925, 0.7258], ["F", "2a", 0.0378, 0.2933, 0.0179], ["F", "2a", 0.0686, 0.2314, 0.7087], ["F", "2a", 0.1004, 0.721, 0.7095], ["F", "2a", 0.2657, -0.0017, 0.4759], ["F", "2a", 0.3626, 0.9909, 0.9755], ["F", "2a", 0.4375, 0.2535, 0.265], ["F", "2a", 0.4311, 0.7294, 0.2541]], "relaxed_in": "r²SCAN", "before_relaxation": {"source": "a calculated one from the Materials Project", "space_group": "P2_1", "cell": {"a": 6.03, "b": 5.7, "c": 8.198, "beta": 102.6}, "sites": [["Y", "2a", 0.1548, 0, 0.1862], ["Zr", "2a", 0.3121, 0.9905, 0.7254], ["F", "2a", 0.042, 0.305, 0.0231], ["F", "2a", 0.0441, 0.2065, 0.7113], ["F", "2a", 0.1201, 0.6971, 0.7166], ["F", "2a", 0.2562, 0.0003, 0.4753], ["F", "2a", 0.3659, 0.9947, 0.9767], ["F", "2a", 0.4273, 0.2674, 0.2698], ["F", "2a", 0.4512, 0.7466, 0.2591]]}}, "values": {"formation_energy_eV_per_atom": -4.223, "energy_above_hull_meV_per_atom": 19, "cohesive_energy_eV_per_atom": 6.0, "band_gap_eV": 6.87, "gap_is_direct": false, "least_direct_gap_eV": 6.89, "density_g_per_cm3": 3.73, "volume_Å3_per_atom": 15.48, "magnetic_order": "none", "dimensions_of_bonding": 3, "is_polar": true, "nearest_neighbours_Å": {"Zr–F": 2.01, "Y–F": 2.17}, "neighbours": {"Y": "8 F at 2.17 to 2.37 Å", "Zr": "6 F (3 at 2.01, 2 at 2.02 and 1 at 2.03 Å) [ZrF₆ octahedron, angles 86 to 94°]", "F1": "2 Y at 2.17 and 2.20 Å (162° apart)", "F2, F3, F4, F5, F6 and F7": "1 Zr at 2.01 to 2.03 Å and 1 Y at 2.24 to 2.37 Å"}, "lowest_mixture_of_other_formulas": [{"formula": "ZrF4", "space_group": "P2_1/c", "share_of_atoms": 0.556, "formation_energy_eV_per_atom": -4.045, "structure_is_from": "the Materials Project"}, {"formula": "YF3", "space_group": "Pnma", "share_of_atoms": 0.444, "formation_energy_eV_per_atom": -4.486, "structure_is_from": "the Materials Project"}], "energy_above_that_mixture_meV_per_atom": 19}, "notes_on_the_results": {"notes": ["Through its 8 F, Y shares corners with 2 Y and 6 Zr. Through its 6 F, Zr shares corners with 6 Y.", "Another structure of this formula, one built by analogy in space group P2_1/c, lies 5 meV per atom below the crystal. That structure has a formation energy of −4.228 eV per atom and 15.2 Å³ per atom, and is listed with 36 atoms in its primitive cell. On its own mesh of k-points, that structure's gap is 7.1 eV in r²SCAN.", "No moments survive from a start with parallel spins.", "The band gap is indirect, from the zone-boundary point k = (0.5, 0, −0.5) to Γ. The least direct gap lies at Γ. Here k is in the reciprocal axes of the conventional cell."]}, "run_times": {"relaxation_and_ground_state": ["The learned potential PET-MAD, first guess at the structure, which DFT may not use (18 atoms): 12 s on 4 vCPUs (Intel Xeon).", "r²SCAN single point, 2 runs (18 atoms): 15 s (36 k-points, spin-polarised) and 73 s (144 k-points) on 4 vCPUs (AMD EPYC).", "r²SCAN relaxation (18 atoms, 36 k-points, 7 steps): 17 s on 4 vCPUs (AMD EPYC 9R45).", "r²SCAN single point with band energies, 2 runs (18 atoms, 36 k-points): 25 s (bands at 100 k-points) and 31 s (bands at 20 k-points) on 4 vCPUs.", "Together these used 12 vCPU-minutes."]}}